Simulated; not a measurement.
{"formula": "CuMoO3F2", "space_group": "P2_1/m", "property": "relaxed structure and formation energy", "method": {"name": "r²SCAN+U (U = 3 eV on Cu and 2.7 eV on Mo)", "program": "dft", "known_error": "On oxides, oxysalts and halides of mono- and divalent Cu in our tests, each left out of the fit of its elements' energies, it missed measured formation enthalpies by 0.02 eV per atom on average. Its competing phases and elements may have used one too. Put on one zero, their energies agreed within 0.13 meV per atom in nine of ten, but about one magnetic run in fifty ended in another state."}, "notes": ["A learned potential took the relaxation's first steps, and DFT finished it. No distortion of lower symmetry was looked for, except any that an order of spins or orbitals brings, so the crystal may be unstable against one.", "The hull is built from a list of measured and predicted phases of these elements, in the same method. Most of those were relaxed by a learned potential and then loosely by DFT, which in a few left the potential's cell as it was.", "The energies of the metals with a U, and of O₂, F₂ and Cl₂, each have a shift that is fitted to measured formation enthalpies.", "In our tests on fluorides of Cr and Co, the method favoured the metal's higher valence by about 0.2 eV per metal atom, which bears on the energy above the hull.", "A label such as O1 counts that element's sites, in the structure's order.", "The formation energy is relative to Cu's fitted energy, Mo's fitted energy, O₂'s fitted energy and F₂'s fitted energy.", "Our list of phases has no other structure of this formula, so none was compared.", "Its gap is called direct or indirect in the zone of the magnetic cell, which is twice as large as the crystal's primitive cell and folds its bands.", "In our tests on ten oxides and oxychlorides of divalent Cu, the gap in r²SCAN with a U missed measured ones by 0.4 eV on average, and was from 1.0 too narrow to 0.4 too wide.", "r²SCAN+U can choose the wrong magnetic order, or give one to a crystal that really has none."], "caution": "Some of these results are doubtful; see the notes after them.", "values": {"formation_energy_eV_per_atom": -1.907, "energy_above_hull_meV_per_atom": 0, "band_gap_eV": 2.79, "gap_is_direct": false, "least_direct_gap_eV": 2.89, "density_g_per_cm3": 4.6, "volume_Å3_per_atom": 12.67, "magnetic_order": "antiferromagnetic", "kind_of_order_is_decided_in_this_method": true, "net_moment_μB_per_formula_unit": 0.0, "dimensions_of_bonding": 3, "is_polar": false, "nearest_neighbours_Å": {"Mo–O": 1.73, "Cu–O": 1.9, "Cu–F": 1.93}, "neighbours": {"Cu": "2 O at 1.90 Å and 4 F (2 at 1.93 and 2 at 2.53 Å)", "Mo": "4 O (2 at 1.73, 1 at 1.87 and 1 at 1.90 Å) and 2 F at 2.15 Å [MoO₄F₂ octahedron, uneven bonds, angles 79 to 102°]", "O1": "2 Mo at 1.87 and 1.90 Å (151° apart)", "O2": "1 Mo at 1.73 Å and 1 Cu at 1.90 Å (Mo–O–Cu 163°)", "F": "2 Cu at 1.93 and 2.53 Å and 1 Mo at 2.15 Å"}, "shortest_distances_of_other_pairs_Å": {"Cu–Mo": 3.6, "Cu–Cu": 3.65, "Mo–Mo": 3.65}, "lowest_mixture_of_other_formulas": [{"formula": "MoO3", "space_group": "P2_1/c", "share_of_atoms": 0.571, "formation_energy_eV_per_atom": -1.901, "structure_is_from": "the Materials Project"}, {"formula": "CuF2", "space_group": "P2_1/c", "share_of_atoms": 0.429, "formation_energy_eV_per_atom": -1.878, "structure_is_from": "the Materials Project"}], "energy_above_that_mixture_meV_per_atom": -16}, "structure": {"cell": {"a": 3.651, "b": 9.64, "c": 5.239, "beta": 105.89}, "sites": [["Cu", "2a", 0, 0, 0], ["Mo", "2e", 0.2177, 0.25, 0.5303], ["O", "2e", 0.7489, 0.25, 0.6228], ["O", "4f", 0.1275, 0.1108, 0.313], ["F", "4f", 0.3447, 0.1085, 0.8594]], "relaxed_in": "r²SCAN+U (U = 3 eV on Cu and 2.7 eV on Mo)", "before_relaxation": {"source": "a calculated one from the Open Quantum Materials Database", "space_group": "P2_1/m", "cell": {"a": 3.648, "b": 9.443, "c": 5.203, "beta": 106.65}, "sites": [["Cu", "2a", 0, 0, 0], ["Mo", "2e", 0.2231, 0.25, 0.5355], ["O", "2e", 0.7589, 0.25, 0.6307], ["O", "4f", 0.1306, 0.1058, 0.3153], ["F", "4f", 0.3618, 0.1088, 0.8712]]}}, "notes_on_the_results": {"notes": ["The MoO₃ in the mixture lies 29 meV per atom below a measured form, which is in space group Pnma (COD 9014987).", "The relaxed crystal is itself among the listed phases, one from OQMD.", "Occupations of the d shells' natural orbitals, out of 1 for each spin, with U = 3 eV on Cu and 2.7 eV on Mo: Cu, majority 1.00, 0.99 × 3, 0.98 and minority 1.00, 0.99 × 3, 0.25; Mo, 0.40, 0.39 × 2, 0.38, 0.35 in both spins.", "The electrons with a U may settle in several states, and this is the lowest that a search found in this cell."]}, "run_times": {"relaxation_and_ground_state": ["The learned potential PET-MAD, first guess at the structure, which DFT may not use (14 atoms): 12 s on 4 vCPUs (AMD EPYC).", "r²SCAN+U single point, 10 runs: from 11 s (14 atoms, 56 k-points, light settings) to 20 s (28 atoms, 20 k-points, spin-polarised, light settings) on 4 vCPUs (AMD EPYC), summing to 2.9 min.", "r²SCAN+U single point, 13 runs (spin-polarised): from 12 s (28 atoms, 28 k-points, light settings) to 27 s (28 atoms, 108 k-points) on 16 vCPUs, summing to 3.7 min.", "r²SCAN+U search for the lowest filling of the orbitals, 2 runs (spin-polarised, light settings): 27 s (28 atoms, 8 k-points) and 53 s (14 atoms, 16 k-points) on 4 vCPUs (AMD EPYC).", "r²SCAN+U relaxation (14 atoms, 60 k-points, spin-polarised, 8 steps): 14 s on 16 vCPUs (AMD EPYC).", "r²SCAN+U single point with band energies, 3 runs (28 atoms, 108 k-points, spin-polarised): from 22 s (bands at 10 k-points) to 62 s (bands at 88 k-points) on 16 vCPUs (AMD EPYC), summing to 1.9 min.", "Together these used 1.8 vCPU-hours."]}}